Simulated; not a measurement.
{"formula": "Bi4As2S3", "space_group": "P-3m1", "property": "Raman spectrum", "method": {"name": "harmonic modes at Γ, from force constants by displacements in r²SCAN+rVV10, and Born charges and Raman tensors by perturbation theory in r²SCAN, with Placzek's formula for a powder's areas at 532 nm and 300 K, off resonance", "program": "The DFT code, with our own scripts for the modes, their symmetries and their areas", "known_error": "In our tests on 40 insulators, half of 110 measured Raman lines were met within 1.4%, and nine in ten within 7%; the line of largest area was the one that is measured strongest in 8 of 10 crystals (whose spectra we took from memory), and no efficiency was set against a measured one."}, "notes": ["Strongest means of largest area. Widths aren't calculated, and a narrow line may stand taller.", "Only a few kinds of bond are examined in naming a mode's motion, so it may also stretch others.", "The vibrations are calculated without spin–orbit coupling, which can shift them with such heavy atoms.", "The remaining notes are on the crystal's structure and ground state.", "Without spin–orbit coupling, the gap in r²SCAN+rVV10 of a compound of Pb, Bi or Po can be far wider than the real one, as it is in PbTe and Bi₂Te₃.", "With spin–orbit coupling a gap in r²SCAN+rVV10 is usually too narrow, so it needn't be nearer the real one than the gap without."], "caution": "Some of these results are doubtful; see the notes after them.", "values": {"lines_allowed_by_symmetry": 8, "strongest_line_cm-1": 125, "strongest_line_percent_of_area": 50, "strongest_line_efficiency_1e-9_per_cm_per_sr": 210000, "total_efficiency_1e-9_per_cm_per_sr": 410000, "lines": [{"frequency_cm-1": 18, "symmetry": "Eg", "area_percent_of_strongest": null, "kinetic_energy_and_motion": "Bi 93%"}, {"frequency_cm-1": 48, "symmetry": "A1g", "area_percent_of_strongest": null, "kinetic_energy_and_motion": "Bi 81%"}, {"frequency_cm-1": 55, "symmetry": "Eg", "area_percent_of_strongest": 12, "kinetic_energy_and_motion": "Bi 90%"}, {"frequency_cm-1": 100, "symmetry": "A1g", "area_percent_of_strongest": 12, "kinetic_energy_and_motion": "Bi 86%"}, {"frequency_cm-1": 125, "symmetry": "Eg", "area_percent_of_strongest": 100, "kinetic_energy_and_motion": "As 74%; stretches Bi–As"}, {"frequency_cm-1": 186, "symmetry": "A1g", "area_percent_of_strongest": 5, "kinetic_energy_and_motion": "As 78%, Bi 22%; stretches Bi–As"}, {"frequency_cm-1": 202, "symmetry": "Eg", "area_percent_of_strongest": 17, "kinetic_energy_and_motion": "S 81%; stretches Bi–S"}, {"frequency_cm-1": 245, "symmetry": "A1g", "area_percent_of_strongest": 52, "kinetic_energy_and_motion": "S 88%; stretches Bi–S"}], "optical_modes_by_where_symmetry_allows_them": {"Raman": "4A1g + 4Eg", "infrared": "4A2u + 4Eu"}, "mean_electronic_permittivity": 25.69}, "structure": {"cell": {"a": 4.109, "c": 16.239}, "sites": [["Bi", "2c", 0, 0, 0.3339], ["Bi", "2d", "1/3", "2/3", 0.1126], ["As", "2d", "1/3", "2/3", 0.7887], ["S", "1a", 0, 0, 0], ["S", "2d", "1/3", "2/3", 0.4179]], "relaxed_in": "r²SCAN+rVV10", "starting_structure": "a calculated one from the Alexandria database"}, "ground_state": {"method": "r²SCAN+rVV10", "program": "dft", "energy_above_hull_meV_per_atom": 60, "magnetic_order": "none"}, "notes_on_the_results": {"notes": ["Its lines under 50 cm⁻¹ aren't counted among the strongest, in the shares or in the efficiencies. They lie close to the laser's own line, and their areas go nearly as the inverse square of an unsure frequency. As calculated, and in percent of the strongest line above 50 cm⁻¹, those areas are 241 at 18 and 44 at 48 cm⁻¹.", "For the three strongest lines above 50 cm⁻¹, the sites with at least 15% of the kinetic energy are: As (74%) in the Eg line at 125 cm⁻¹; S2 (88%) in the A1g line at 245 cm⁻¹; S2 (81%) in the Eg line at 202 cm⁻¹. An element's sites are numbered in the structure's order.", "With a least direct gap of only 0.94 eV in r²SCAN+rVV10, the Raman strengths are rough, and in our test a gap of 1.2 eV gave ZnO the wrong strongest line. They grow fast as a gap narrows, so any error in the gap shows in them, and a laser of 2.33 eV that is near the real gap, or above it, gives other strengths, by resonance.", "The lowest frequency is too near zero to tell whether the crystal would distort, since for such a vibration a real one under 20 cm⁻¹ can't be told from an imaginary one.", "An imaginary mode, Eu at 3i cm⁻¹, isn't Raman-active, and so isn't among the lines.", "Its harmonic spectrum, by frozen waves, leaves it unsettled whether any mode is imaginary. The lowest came out at 9i cm⁻¹ at Γ.", "The remaining notes are on the crystal's structure and ground state.", "The crystal's relaxation moved far from the starting structure.", "Spin–orbit coupling takes the ground state's density of states at the Fermi level from 0.00 to 0.03 per eV per atom."]}, "run_times": {"this_property": ["r²SCAN+rVV10 finite-difference Γ-point phonons with their ground state, 2 runs (9 atoms): 52 s (144 k-points) and 1.7 min (441 k-points) on 16 vCPUs (AMD EPYC).", "r²SCAN DFPT permittivity and Born charges with their ground state (9 atoms, 144 k-points, 972-point k-mesh for the density and further k-points of its own for the field's response): 2.9 min on 16 vCPUs (AMD EPYC).", "r²SCAN DFPT Raman tensors and χ⁽²⁾ with their ground state (9 atoms, 72 k-points, 1,280-point k-mesh for the density and further k-points of its own for the field's response): 33 min on 16 vCPUs (AMD EPYC).", "Together these used 10 vCPU-hours."]}}